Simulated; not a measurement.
{"formula": "Sc6SnSi2Se3", "space_group": "C2/m", "property": "band gap", "method": {"name": "HSE06, without phonons or spin–orbit coupling, but for the values that name the coupling", "program": "dft", "known_error": "In our tests HSE06 closed several narrow gaps, of up to 0.3 eV, and an optical one of 0.75 eV. A zero can also be false where the real crystal has a lower symmetry."}, "notes": ["The calculation keeps the crystal's symmetry, so it could miss a gap that needs orbitals or charges to order, or atoms to pair."], "structure": {"cell": {"a": 17.241, "b": 3.877, "c": 7.964, "beta": 104.59}, "sites": [["Sc", "4i", 0.171, 0, 0.0981], ["Sc", "4i", 0.1722, 0, 0.5742], ["Sc", "4i", 0.4959, 0, 0.7378], ["Sn", "2a", 0, 0, 0], ["Si", "4i", 0.3335, 0, 0.6665], ["Se", "2c", 0, 0, 0.5], ["Se", "4i", 0.3342, 0, 0.1687]], "relaxed_in": "r²SCAN", "starting_structure": "a calculated one from the Alexandria database"}, "values": {"band_gap_eV": 0.0, "band_gap_with_spin_orbit_eV": 0.0}, "ground_state": {"method": "r²SCAN", "program": "dft", "energy_above_hull_meV_per_atom": 70, "band_gap_eV": 0.0, "band_gap_with_spin_orbit_eV": 0.0, "magnetic_order": "none"}, "notes_on_the_results": {"notes": ["When HSE06 is made self-consistent with spin–orbit coupling, there is still no gap."]}, "run_times": {"this_property": ["HSE06 single point with band energies (12 atoms, 80 k-points, bands at 8 k-points): 26 s on 16 vCPUs (AMD EPYC).", "r²SCAN+SOC single point with band energies (12 atoms, 120 k-points, with a search for the band edges over many further k-points): 38 s on 16 vCPUs (Intel Xeon).", "HSE06+SOC single point with band energies (12 atoms, 80 k-points, bands at 4 k-points): 5.3 min on 32 vCPUs (Intel Xeon).", "Together these used 3.1 vCPU-hours."]}}